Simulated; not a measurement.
{"formula": "Bi4Te3", "space_group": "R-3m", "property": "lattice thermal conductivity", "of": {"temperature_K": 600}, "method": {"name": "the phonons' Boltzmann equation with three-phonon, four-phonon and isotope scattering but none by electrons, and wave-like tunnelling between branches, on forces from r²SCAN+rVV10", "program": "The DFT code, phono3py 4.13 and FourPhonon 1.3, with our own scripts for the force constants", "known_error": "In our tests near 300 K, some in PBEsol, crystals that were too anharmonic for this method or had imaginary modes came out at 0.3 to 4 times the measured value."}, "notes": ["As calculated, the crystal has no gap, or one of under 0.1 eV. Heat that electrons carry, which is most of a good metal's, is left out, and so is their scattering of phonons.", "Wavevectors q are in the reciprocal axes of the conventional cell.", "The vibrations are calculated without spin–orbit coupling, which can shift them with such heavy atoms."], "caution": "Some of these results are doubtful; see the notes after them.", "values": {"conductivity_W_per_m_K": null}, "structure": {"cell": {"a": 4.449, "c": 42.438}, "sites": [["Bi", "6c", 0, 0, 0.1472], ["Bi", "6c", 0, 0, 0.2863], ["Te", "3a", 0, 0, 0], ["Te", "6c", 0, 0, 0.4205]], "relaxed_in": "r²SCAN+rVV10", "starting_structure": "a measured one from the Crystallography Open Database"}, "ground_state": {"method": "r²SCAN+rVV10", "program": "dft", "energy_above_hull_meV_per_atom": 0, "magnetic_order": "none"}, "notes_on_the_results": {"notes": ["The conductivity isn't settled at 600 K, since in displacements as large as thermal motion's the cubic forces are 30.1% of the harmonic ones, and we trust this perturbation theory only up to 30%. The fitted force constants give no imaginary phonon.", "The solution itself came to 0.80 W/(m K), as a mean over directions. That and the figures below may be far off, and count as no values. In our tests, crystals that were too anharmonic mostly came out at 0.4 to 0.9 times their measured conductivities, but CuI at 4 times. The force constants were fitted to the forces in 114 randomly displaced supercells, without the long-range forces of Born charges, which couldn't be calculated.", "By direction, the solution came to 0.96 W/(m K) in the plane of a and b, and 0.48 along c. Across weak bonds the value is the least sure: in three layered crystals, other random supercells moved it by 11 to 24%, and the ratio of the best direction to the worst by up to 37%.", "The heat capacity is 1.19 MJ/(m³ K). In displacements as large as classical thermal motion's, the cubic forces are 30% of the harmonic ones. The strongest bonds set that figure, which says little of a loosely held atom. Over all the modes, most of which carry little heat, the phonons' widths are on average 4.6% of their frequencies, and would be 2.3% without four-phonon scattering. Four-phonon collisions make 24% of the scattering of those that carry the heat.", "Half of the heat is carried by phonons below 30 cm⁻¹, and nine tenths below 55, in a spectrum that reaches 137. Half is carried by free paths of over 8.8 nm, in modes that hold 3.1% of the heat capacity. Half is carried by phonons that are faster than 1.1 km/s, and half by those that live longer than 7.2 ps. These medians follow whichever modes still carry the heat, so more scattering can raise them. Those figures are of the mean over directions. In the worst one, half of the heat is carried by modes that hold 0.78% of the heat capacity, and the carriers' median speed that way is 0.75 km/s and their median lifetime 9.3 ps. In the best, those are 2.1%, 0.93 km/s and 6.8 ps.", "By frequency, in steps of 10 cm⁻¹ from zero, the shares of the heat are 10, 21, 19, 27, 12, 3, 2, 0, 1 and 1%, with 5% above 100. By branch, counted from the lowest at each wavevector, the first 6 carry 23, 19, 20, 10, 7 and 6%, and the other 15 together 14%.", "These are the 8 modes with the largest shares of the heat on this mesh of 1,521 wavevectors, each with its number of equivalent wavevectors, its frequency, speed and lifetime, and their joint share: branch 3 at q = (0, 1/13, 1/3), ×6, 18 cm⁻¹, 2.5 km/s, 28 ps, 3.4%; branch 3 at q = (1/13, 0, 0), ×6, 19 cm⁻¹, 2.9 km/s, 13 ps, 2.4%; branch 1 at q = (1/13, 0, 1/3), ×6, 8 cm⁻¹, 1.4 km/s, 48 ps, 1.8%; branch 2 at q = (1/13, 0, 0), ×6, 10 cm⁻¹, 1.8 km/s, 19 ps, 1.4%; branch 3 at q = (0, 0, 1/3), ×2, 6 cm⁻¹, 2.3 km/s, 100 ps, 1.2%; branch 1 at q = (1/13, 0, 0), ×6, 10 cm⁻¹, 1.8 km/s, 16 ps, 1.1%; branch 1 at q = (1/13, 1/13, 1/3), ×12, 12 cm⁻¹, 1.3 km/s, 25 ps, 1.1%; branch 2 at q = (1/13, 0, 1/3), ×6, 8 cm⁻¹, 1.3 km/s, 33 ps, 1.1%. The modes nearest Γ also stand for the longer waves that the mesh misses, so their shares, and those of the lowest frequencies, depend on the mesh. The four-phonon rates are sampled at random, so the lifetime and share of a mode that is scattered mostly that way can be far off.", "It would be 36% higher without four-phonon scattering, the same with one isotope of each element, and 2% lower by relaxation times, which treat every collision as resisting the flow. Tunnelling between modes gives 16% of it, or 0.13 W/(m K), which is left out of the shares of the heat above. Tunnelling isn't calculated again for any figure in grains, with one isotope or without four-phonon scattering. Our own correction for the longest sound waves, which phono3py's mesh samples poorly, gives 5% of the conductivity. In grains of 100 nm, whose walls scatter every phonon, it is 0.71 W/(m K), or 89% as much.", "At 600 K its phonons are strongly damped. Heat then also shifts their frequencies, which is left out, and can change the value by a third or more.", "Its harmonic spectrum, by frozen waves, isn't settled, since in the runs for the forces the crystal didn't keep the energy or the gap with which it relaxed. So its stability isn't known, and the same may have spoilt the numbers here.", "The remaining notes are on the crystal's structure and ground state.", "The ground state's bands, in r²SCAN+rVV10, touch or overlap only slightly, and that functional can close a real gap."]}, "run_times": {"this_property": ["Drawing of randomly displaced supercells: 1 s on 4 vCPUs (Intel Xeon).", "r²SCAN+rVV10 single point, 102 runs: from 15 s (21 atoms, 16 k-points) to 72 s (35 atoms, 24 k-points) on 16 vCPUs, summing to 57 min.", "r²SCAN+rVV10 single point, 16 runs (35 atoms, 4 k-points): 83 s to 2.1 min each on 4 vCPUs (AMD EPYC), summing to 26 min.", "phono3py and FourPhonon, phonon Boltzmann transport with three-phonon scattering and randomly sampled four-phonon processes, after a fit of force constants to given forces (7 atoms, 1,521 three-phonon q-points): 4.0 min on 16 vCPUs (AMD EPYC).", "Together these used 18 vCPU-hours."]}}